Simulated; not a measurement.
{"formula": "Ra3Mn2RuO9", "space_group": "R3m", "property": "orbital make-up of the electronic states", "method": {"name": "r²SCAN+U (U = 1.7 eV on Mn), with Löwdin's projections of the states", "program": "our DFT code", "known_error": "In our tests on eleven compounds of Cr to Ni, VASP's U, which acts on other orbitals than our DFT code's, gave the d states 1 to 9 points more of the valence edge, in one made the lowest empty state another band's, and moved the d states' centre up by up to 0.4 eV and the anion's p down by up to 0.6 in the five where those were compared, while another choice of orbitals often changes a share by 10 to 60% of itself."}, "notes": ["Our DFT code projects the states on free atoms' orbitals, made orthogonal by Löwdin's method, and our own script averages over energy, so counts and shares are approximate.", "A shell's centre is the mean energy of the middle 80% of its filled states, over all its element's atoms, and its marks are the means around their 10% and 90% points. Its count includes its share of the bonds, so a formally empty shell has one too.", "What a shell has below the lowest energy that is counted, as in the 2s bands of N, O and F, is left out, so its count can be short.", "Energies are from the valence-band top, and states are counted down to −12 eV. A shell may have gaps between its marks, so its centre is a mean and needn't be a level. Weight in a distant band can pull a mark far out, and the centre too.", "The U lowers the filled states of the shell that it acts on and raises the empty ones, so these figures depend on its size.", "The shares of the highest filled and the lowest empty state are means over any states that are degenerate with them. Those within 0.3 eV can differ, since a flatter band nearby can outweigh that state.", "The rest of the states lies in shells that aren't named, such as most elements' outer s, or in no orbital, as between the atoms. Most metals' empty p shells aren't projected on, so their neighbours' counts and shares take in part of that weight.", "The empty d shell of Ra is projected on for the shares, and not for the counts.", "The d shell of Ra is wide enough to take in part of the neighbours' states, so its weight in the filled states can be too high.", "The values leave out spin–orbit coupling.", "The remaining notes are on the crystal's structure and ground state.", "Nearly all the compounds of Ra from which the hull is built are copies of like elements' compounds, so a missing competing phase is likelier than usual.", "The magnetic orders were compared without spin–orbit coupling, which is strong on Ru, and can change which is lowest.", "r²SCAN+U can choose the wrong magnetic order, or give one to a crystal that really has none."], "caution": "The crystal's structure or ground state is in some doubt; see the notes after the results.", "values": {"filled_shells": {"Mn 3d": {"electrons_per_atom": 4.8, "centre_eV": -5.2, "lower_mark_eV": -6.9, "upper_mark_eV": -2.5}, "Ru 4d": {"electrons_per_atom": 5.9, "centre_eV": -4.02, "lower_mark_eV": -6.6, "upper_mark_eV": -0.4}, "O 2p": {"electrons_per_atom": 5.1, "centre_eV": -3.89, "lower_mark_eV": -6.4, "upper_mark_eV": -2.0}}, "shares_within_0.3_eV_of_the_valence_band_top_percent": {"Ru 4d": 55, "O 2p": 34, "Mn 3d": 6, "Ra 6d": 3, "the rest": 2}, "shares_within_0.3_eV_of_the_conduction_band_bottom_percent": {"Ru 4d": 45, "O 2p": 30, "Mn 3d": 18, "Ra 6d": 2, "the rest": 4}, "shares_of_the_highest_filled_state_percent": {"Ru 4d": 54, "O 2p": 37, "Mn 3d": 5, "Ra 6d": 1, "the rest": 2}, "shares_of_the_lowest_empty_state_percent": {"Ru 4d": 53, "O 2p": 27, "Mn 3d": 14, "Ra 6d": 4, "the rest": 3}}, "structure": {"cell": {"a": 5.834, "c": 21.452}, "sites": [["Ra", "3a", 0, 0, 0], ["Ra", "3a", 0, 0, 0.2175], ["Ra", "3a", 0, 0, 0.4363], ["Mn", "3a", 0, 0, 0.72], ["Mn", "3a", 0, 0, 0.8365], ["Ru", "3a", 0, 0, 0.6005], ["O", "9b", 0.143, 0.857, 0.7774], ["O", "9b", 0.1709, 0.8291, 0.5506], ["O", "9b", 0.1869, 0.8131, 0.3294]], "relaxed_in": "r²SCAN+U (U = 1.7 eV on Mn)", "starting_structure": "a guess, made by putting other elements into another crystal's structure, with its cell estimated from like compounds, by learned potentials and a fit to DFT's volumes"}, "ground_state": {"method": "r²SCAN+U", "program": "our DFT code", "energy_above_hull_meV_per_atom": 26, "magnetic_order": "antiferromagnetic", "kind_of_order_is_decided_in_this_method": false}, "notes_on_the_results": {"notes": ["The remaining notes are on the crystal's structure and ground state.", "The magnetic order is in doubt, since the runs that ranked the orders may have filled the orbitals differently.", "In its magnetic order, a distortion strains the crystal by up to 0.7% and shifts atoms by up to 0.03 Å, which is averaged out in the structure that is given.", "The electrons with a U may settle in several states, and this is the lowest that a search found in this cell.", "The crystal has moments on Ru, which has no U, and in our tests on such compounds the gap in r²SCAN+U was typically a third of HSE06's."]}, "run_times": {"this_property": ["Our DFT code, r²SCAN+U single point with density of states, 2 runs (30 atoms, 80 k-points, 480-point k-mesh for the density of states, spin-polarised): 15 to 22 min each on 16 vCPUs (Intel Xeon).", "Of these, the runs added for the analysis of the shells (methods run: r²SCAN+U) used 4.1 vCPU-hours.", "Of these, the runs added for the analysis of the band edges (methods run: r²SCAN+U) used 5.9 vCPU-hours.", "A calculation may also rest on runs that weren't added for it."]}}